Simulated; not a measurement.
{"formula": "In2Te", "space_group": "Cmcm", "property": "surface energy and work function", "of": {"face": "(0 1 0)", "termination": "Te, with In at 0.19 Å beneath it as cut"}, "method": {"name": "r²SCAN+rVV10 on a slab", "program": "dft", "known_error": "In our r²SCAN tests, work functions were 0.2 eV too low on average and up to 0.7 (37 faces of 16 crystals), and five elements' mean surface energies within 21% of measurement; compounds' are untested."}, "notes": ["The surface stress is rough: in our test on one face of a metal, it went from 0.8 to 1.9 N/m with the mesh and the thickness.", "The cut breaks 14.6 In–Te (3.08 Å) bonds per nm², for the two new faces together.", "The slab is bare and stoichiometric. A learned potential (PET-OMat) chose its cut and starting positions, from which r²SCAN+rVV10 relaxed it. A reconstruction may have been missed, and no other thickness was tried.", "The values leave out spin–orbit coupling."], "caution": "The crystal's structure or ground state is in some doubt; see the notes after the results.", "values": {"surface_energy_J_per_m2": 0.48, "work_function_eV": 4.48, "tensile_surface_stress_averaged_over_directions_N_per_m": 0.7, "outer_atoms_move_out_from_slab_middle_A": {"Te": 0.12}}, "structure": {"cell": {"a": 4.346, "b": 13.097, "c": 6.294}, "sites": [["In", "4c", 0, 0.0102, 0.25], ["In", "4c", 0, 0.3408, 0.25], ["Te", "4c", 0, 0.674, 0.25]], "relaxed_in": "r²SCAN+rVV10", "starting_structure": "a calculated one from the Alexandria database", "slab": {"atoms": 12, "thickness_A": 13.1, "surface_cell": {"a": 4.35, "b": 6.29, "gamma": 90.0}}}, "ground_state": {"method": "r²SCAN+rVV10", "program": "dft", "energy_above_hull_meV_per_atom": 41, "magnetic_order": "none"}, "notes_on_the_results": {"notes": ["The remaining notes are on the crystal's structure and ground state.", "Another structure of this formula, one from Alexandria in space group P-3m1, lies 17 meV per atom below the crystal."]}, "run_times": {"this_property": ["The learned potential PET-OMat, first guess at the structure, which DFT may not use (6 atoms): 8 s on 4 vCPUs (AMD EPYC).", "The learned potential PET-OMat, screening and relaxations of candidate slabs, 3 runs (at most 112 atoms): from 36 s (1 face) to 2.1 min (14 faces) on 16 vCPUs (Intel Xeon), summing to 3.4 min.", "r²SCAN+rVV10 relaxation in a fixed cell, 4 runs (cell with vacuum): from 20 s to 77 s (both of those: 18 atoms, 36 k-points, 7 steps) on 16 vCPUs, summing to 2.6 min.", "r²SCAN+rVV10 single point, 7 runs: from 8 s (6 atoms, 1,144 k-points) to 62 s (18 atoms, 78 k-points, cell with vacuum) on 16 vCPUs, summing to 3.6 min.", "Together these used 2.6 vCPU-hours.", "These runs were for 4 cuts of its faces together."]}}